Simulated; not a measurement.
{"formula": "Ca2GaTaO6", "space_group": "C2/m", "property": "spin–orbit splittings at the band edges", "method": {"name": "r²SCAN with spin–orbit coupling", "program": "dft", "known_error": "In our tests on 11 semiconductors with no atom heavier than tellurium, r²SCAN's split-off energies were typically 5% under the measured ones (in Carrier and Wei, arXiv:cond-mat/0403409), while its gaps are usually too narrow, and its spin splittings have had only one test against measurement (Sakano et al., arXiv:1205.3005)."}, "notes": ["The bands, and so the gap, were made self-consistent with spin–orbit coupling, with no atom moved.", "The crystal has an inversion, which with time reversal keeps every level twofold, so no band's spins are split.", "Coordinates of k are in the reciprocal axes of the conventional cell.", "The remaining notes are on the crystal's structure and ground state.", "In a wide-gap oxide of Ti, V, Nb, Ta, Mo or W, the gap in r²SCAN is typically 0 to 15% below the measured edge of absorption, by our tests."], "structure": {"cell": {"a": 9.424, "b": 5.478, "c": 5.473, "beta": 125.26}, "sites": [["Ca", "4i", 0.251, 0, 0.7656], ["Ga", "2a", 0, 0, 0], ["Ta", "2d", 0, 0.5, 0.5], ["O", "4i", 0.2507, 0, 0.341], ["O", "8j", 0.049, 0.2492, 0.7993]], "relaxed_in": "r²SCAN", "starting_structure": "a calculated one, made by putting other elements into a structure from the Materials Project or the Crystallography Open Database and relaxing it with the learned potential PET-OMat"}, "values": {"r²SCAN_gap_without_the_coupling_eV": 4.62, "r²SCAN_gap_with_the_coupling_eV": 4.59, "valence_top_at": "zone-boundary point k = (1, 0, 0)", "conduction_bottom_at": "zone-boundary point k = (1, 0, 0)", "valence_spin_splitting_meV": 0, "valence_spin_splitting_coefficient_α_eV_Å": 0, "conduction_spin_splitting_meV": 0, "conduction_spin_splitting_coefficient_α_eV_Å": 0}, "ground_state": {"method": "r²SCAN", "program": "dft", "energy_above_hull_meV_per_atom": 15, "magnetic_order": "none"}, "notes_on_the_results": {"notes": ["Without the coupling, neither edge is a threefold level that lies clear of the other bands, so no split-off energy is given.", "The remaining notes are on the crystal's structure and ground state.", "The crystal lies 15 meV per atom above another structure of this formula, one from our own calculations in space group P2_1/c."]}, "run_times": {"this_property": ["r²SCAN+SOC single point with band energies (10 atoms, 72 k-points, with a search for the band edges over many further k-points): 12 s on 16 vCPUs (AMD EPYC)."]}}